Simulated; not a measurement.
{"formula": "Sr2CaWO6", "space_group": "P2_1/c", "property": "the band gap in LAK, TASK, mTASK or HLE17, semilocal stand-ins for a hybrid", "method": {"name": "a meta-GGA made for gaps, starting from the crystal as relaxed in r²SCAN", "program": "VASP 6.6.1", "settings": {"functional": "TASK"}, "run_in": "TASK", "in_general": "Each meta-GGA is self-consistent on the ground state's structure and magnetic order, without spin–orbit coupling. Against measured gaps, our mean signed errors for s–p semiconductors and for insulators over 4.5 eV were: TASK +0.1 and −0.5 eV, mTASK +0.4 and +0.5, LAK −0.2 and −2.4, HLE17 −0.3 and −1.7, and r²SCAN −0.6 and −2.5. All were low for oxides with empty d shells, and TASK averaged −0.7 in oxides and fluorides. VASP gives the levels, and our own scripts find the band edges. Any check in GPAW calls Libxc through a wrapper of our own for LAK and HLE17, and makes some of its PAW files afresh."}, "values": {"band_gap_in_TASK_in_eV": 4.13, "excess_of_the_least_direct_gap_over_the_band_gap_in_TASK_in_eV": 0.03}, "structure": {"cell": {"a": 5.759, "b": 5.876, "c": 10.026, "beta": 125.22}, "sites": [["Sr", "4e", 0.2391, 0.0426, 0.7485], ["Ca", "2a", 0, 0, 0], ["W", "2d", 0.5, 0, 0.5], ["O", "4e", 0.1918, 0.1874, 0.4602], ["O", "4e", 0.2691, 0.7325, 0.4524], ["O", "4e", 0.3557, 0.0271, 0.2733]], "relaxed_in": "r²SCAN", "starting_structure": "a measured one from the Crystallography Open Database"}, "notes_on_the_results": {"notes": ["Band gap in TASK, by VASP, on the structure that r²SCAN gave: 4.13 eV, indirect, from a point near k = (0.02, 0.3, 0.16) to Γ. The least direct gap is 4.16 eV, at Γ. Here k is in the reciprocal axes of the conventional cell.", "Band gap in r²SCAN itself, by our DFT code in the ground state: 3.59 eV, indirect, from a point near k = (0.02, 0.37, 0.22) to Γ."]}, "run_times": {"this_calculation": ["VASP, TASK ground state and band-edge search (20 atoms, 36 k-points): 23 min on 16 vCPUs (AMD EPYC)."]}}